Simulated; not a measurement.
{"formula": "In2O3", "space_group": "Ia-3", "property": "point defect", "of": {"defect": "Ta on In's site", "site": ["In", "24d", 0.2839, 0, 0.25]}, "method": {"name": "HSE06 supercell at one k-point, with the atoms relaxed from where r²SCAN left them after a search in PBEsol, and corrected for its size, with r²SCAN's changes of energy in a larger supercell of 160 atoms", "program": "VASP 6.6.1, with our DFT code for the band gap and the permittivities, and pydefect 0.10.1 for the correction", "known_error": "Twelve levels of V to Ni in five semiconductors, none an oxide or halide, lay 0.2 eV too near the valence band on average and up to 0.75; those tests had no larger supercell, no relaxation in the hybrid and no 4d or 5d guest. This method failed a later check on impurities of many sorts, though it would have passed without the cases in Ge. It missed 11 of 52 measured levels, and we allowed at most a fifth. With each missed one put at a band edge, it was off by 17% of the gap on average, and a guess of mid-gap by 24%. That leaves out 54 more, which it hadn't settled or hadn't been run for. Of the 33 in hosts other than Ge it missed 2, and was off by 9%, against that guess's 24%."}, "notes": ["Each charge's spin was chosen at a k-point that splits degenerate levels, and in PBEsol unless another came close there, so a higher one may be the true one. Only the nearest neighbours are listed, so longer bonds may be left out. An element's sites are numbered in the order in which the structure lists them.", "Spin–orbit coupling is left out, though it is strong in the 5d shell of Ta, so any level or spin that involves that shell is less sure.", "The remaining notes are on the crystal's structure and ground state.", "The gap of an oxide of Zn, Cd, In or tetravalent Sn in r²SCAN is often half the real one."], "caution": "Some of these results are doubtful; see the notes after them.", "values": {"host_band_gap_eV": 2.6, "stable_charges": [2, 1, 0], "further_charges_may_be_stable": true, "transition_levels": [{"charges": "+2/+1", "above_valence_band_eV": 2.5, "below_conduction_band_eV": 0.1, "kind": "shallow donor"}, {"charges": "+1/0", "above_valence_band_eV": 2.57, "below_conduction_band_eV": 0.03, "kind": "shallow donor"}]}, "structure": {"cell": {"a": 10.158}, "sites": [["In", "8a", 0, 0, 0], ["In", "24d", 0.2839, 0, 0.25], ["O", "48e", 0.0954, 0.1402, 0.6321]], "relaxed_in": "r²SCAN", "starting_structure": "a measured one from the Crystallography Open Database"}, "ground_state": {"method": "r²SCAN", "program": "our DFT code", "energy_above_hull_meV_per_atom": 0, "magnetic_order": "none"}, "notes_on_the_results": {"notes": ["Charges from +2 to 0 were calculated, in a supercell of 80 atoms whose images lie 10.2 Å apart. There, at one mean-value k-point, away from Γ, VASP relaxed 22 defect structures with PBEsol, and then, with r²SCAN, the best at each charge that the defect held. A relaxation stops, often at its first step in the second functional, once it is predicted to gain under 4 meV more in the first or 8 meV in the second, and that gain is counted. One that runs out of steps may have up to 50 meV left. The size correction (after Kumagai and Oba) uses a static permittivity of 10.5. Each of two sites of In had its own search through the charges. The numbers here are for the site In2, on which the defect costs least in r²SCAN, to within 0.05 eV, at a charge of +2.", "VASP then relaxed the perfect cell and two of the defect's structures in HSE06, on the same lattice. The perfect cell's atoms hardly moved. The valence-band top is the perfect cell's highest level, moved by r²SCAN's step from its k-point to the true top, and the gap of 2.6 eV is HSE06's by our DFT code.", "With r²SCAN, VASP also relaxed the states that are stable or nearly so in a larger supercell, of 160 atoms whose images lie 14.4 Å apart, and corrected them likewise. That changed their energies by −0.03 eV at +2. HSE06 wasn't run in that cell, and its energies at those charges are given the same changes.", "As the Fermi level rises through the gap, the defect's charge goes from +2 to +1, then 0. (+2/+1) is shallow: no deeper state of its electron was found, and a hydrogen-like model with a calculated band mass of 0.21 free-electron masses binds it by roughly 0.1 eV. (+1/0) is shallow: no deeper state of its electron was found, and a hydrogen-like model with a calculated band mass of 0.21 free-electron masses binds it by roughly 0.026 eV. No negative state was found to be stable in the gap.", "Counting from the valence-band top, the study from r²SCAN's energies, in the same gap, has (+2/+1) shallow, about 0.1 eV from the conduction-band bottom by a hydrogen-like model; (+1/0) shallow, about 0.026 eV from the conduction-band bottom by a hydrogen-like model.", "At a charge of +2, it has 6 O at 1.95 to 2.12 Å, where In had 6 O at 2.14 to 2.22 Å.", "In HSE06 some of the charge is in a band at a charge of +1, so that state is left out.", "The defect's own relaxation in HSE06 gained 0.01 eV at +2.", "Where Ta has a partly filled d or f shell, its levels are less sure, since its starting structures and spins come from semilocal functionals, and a hybrid too can misplace such a shell. No run was made at a negative charge, since the search stops where PBEsol shows no level of the defect's own for more electrons, so such a state isn't ruled out.", "The levels on the other site are only for information, and are from r²SCAN's energies in the first supercell, counted from HSE06's valence-band top. On In1 it costs 0.24 eV more in mid-gap, and has (+2/+1) shallow, about 0.1 eV from the conduction-band bottom by a hydrogen-like model; (+1/0) shallow, about 0.026 eV from the conduction-band bottom by a hydrogen-like model.", "These further numbers aren't settled. A state at a charge of +1 isn't counted, since some of the charge is in a band. If it is counted, then by HSE06's own states, at +2 and +1, (+2/+1) lies 0.38 eV inside the conduction band. The energy of so spread an electron depends on the cell. At its one k-point, the perfect crystal's lowest empty level lies 0.94 eV above the conduction-band bottom, and the electron gains up to 0.12 eV by exchange with itself.", "A shallow level's depth isn't the hybrid's own, since the model takes its mass and permittivity from the study in r²SCAN. HSE06 often makes so wide a gap too narrow, by a few tenths of an eV or, in the widest, by over 2 eV, so levels may lie further from one edge or both than is given, and one just inside the true gap may be missed.", "The functionals r²SCAN and HSE06 agree that this defect can turn positive (a donor level), and that it is stable at a charge of +2, +1 and 0. A level counts here however deep it is, and needn't dope the crystal. Further charges may be stable in each. Of the levels that can be compared, (+2/+1) differs most: r²SCAN and HSE06 make it shallow by the same hydrogen-like model, and differ by under 1% of the gap. These results aren't independent: the hybrid starts from r²SCAN's structures and spins and tries no other charge, and r²SCAN takes HSE06's band edges. The defect wasn't calculated in DD-RSH-CAM.", "Across a series of dopants on In's site in this crystal, r²SCAN and HSE06 mostly agree on the trend of the levels that both give as values. Among 13 dopants, 40 pairs of those levels have the same charges and lie at least 5% of the gap apart in some functional, and both put 38 of these pairs in the same order. That leaves out any level that one of them doesn't settle, on which they may agree less. On whether a dopant can turn positive, negative, both or neither anywhere in the gap, they agree for 12 of the 14 whose stable charges both give. DD-RSH-CAM has too few of those levels to be compared."]}, "run_times": {"this_property": ["Our DFT code, r²SCAN single point (40 atoms, 3×3×3 k-mesh): 7 s on 4 vCPUs (AMD EPYC).", "Our DFT code, HSE06 single point with band energies (40 atoms, 3×3×3 k-mesh, bands at 4 k-points): 1.7 min on 32 vCPUs (AMD EPYC).", "Our DFT code, r²SCAN single point with band energies (40 atoms, 32 k-points, bands at 4 k-points): 18 s on 4 vCPUs (AMD EPYC).", "Our DFT code, r²SCAN DFPT Γ-point phonons, permittivity and Born charges with their ground state (40 atoms, 3×3×3 k-mesh, further k-points of its own for the field's response): 2.6 min on 16 vCPUs (AMD EPYC).", "pydefect, finite-size charge corrections, 15 runs: 2 to 6 s each on 4 vCPUs (AMD EPYC), summing to 51 s.", "Its runs, timed or not, include those on the perfect crystal, and the semilocal search for the defect's structures."]}}